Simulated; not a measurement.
{"formula": "HgCrCl3", "space_group": "R-3", "property": "magnetic ground state among collinear orders", "method": {"name": "r²SCAN+U+rVV10 (U = 1 eV on Cr)", "program": "dft", "known_error": "On oxides and halides with a U in our tests, it told rightly whether a magnet has a net moment or is an antiferromagnet in 158 of 184, missed measured ordered moments by 0.3 μB on average, and gave an order to 10 of 11 that really have none. Its competing phases and elements may have used any of our builds. Put on one zero, their energies agreed within 0.13 meV per atom in nine of ten, but about one magnetic run in fifty ended in another state."}, "notes": ["The moments are spins alone, and a site's is that within a sphere whose radius is about 0.4 of its atom's shortest bond.", "The values with spin–orbit coupling rest on a further run, with no atom moved and the spins started along c. All the others leave it out.", "The polarisation is averaged over about 0.1 eV.", "Moments that are too large can reverse the polarisation's sign, as they do in iron."], "caution": "Some of these results are doubtful; see the notes after them.", "structure": {"cell": {"a": 5.936, "c": 26.228}, "sites": [["Hg", "6c", 0, 0, 0.1641], ["Cr", "6c", 0, 0, 0.3331], ["Cl", "18f", 0.001, 0.3523, 0.0514]], "relaxed_in": "r²SCAN+U+rVV10 (U = 1 eV on Cr)", "starting_structure": "a calculated one from the Alexandria database"}, "values": {"magnetic_order": "ferromagnetic", "kind_of_order_is_decided_in_this_method": false, "net_moment_μB_per_formula_unit": 3.01, "magnetisation_T": 0.26, "site_moments_μB": {"Cr": 2.77}, "spin_polarisation_at_fermi_level_percent": 75, "with_spin_orbit": {"sizes_of_spin_moments_μB": {"Cr": 2.77}, "net_spin_moment_μB_per_formula_unit": 3.02}, "without_it_on_the_same_k_points": {"sizes_of_spin_moments_μB": {"Cr": 2.77}, "net_spin_moment_μB_per_formula_unit": 3.02}, "list_of_orders": [{"order": "parallel spins", "energy_meV_per_magnetic_atom": 0}, {"order": "spins opposed in none of the Cr–Cr pairs at 3.43 Å and all at 8.75 Å", "energy_meV_per_magnetic_atom": 0.3}, {"order": "spins opposed in 1/3 of the Cr–Cr pairs at 3.43 Å and none at 8.75 Å", "energy_meV_per_magnetic_atom": 5.4}, {"order": "spins opposed in 1/3 of the Cr–Cr pairs at 3.43 Å and all at 8.75 Å", "energy_meV_per_magnetic_atom": 5.6}, {"order": "spins opposed in all of the Cr–Cr pairs at 3.43 Å and none at 8.75 Å", "energy_meV_per_magnetic_atom": 14.1}]}, "ground_state": {"method": "r²SCAN+U+rVV10", "program": "dft", "energy_above_hull_meV_per_atom": 78}, "notes_on_the_results": {"notes": ["By their coarse meshes of k-points, the list's energies can be several meV off.", "The magnetic order is undecided, since the lowest states are too close to rank with confidence. One of them has opposed spins and no net moment, and the values are for another.", "No state is clearly lower than this one, of those found from 15 collinear starts. The list's distances and energies, per Cr, are from rougher runs with fewer k-points, on the structure relaxed from parallel spins. With the two compared states relaxed and with the full k-points, the best other state lies 0.1 meV per Cr lower. That is so slight that parallel spins are shown by convention. The list leaves out further states, from +9.9 up.", "The electrons with a U may settle in several states, and this is the lowest that a search found in this cell.", "It isn't a half-metal: the minority spin has a gap of 0.88 eV, but the Fermi level lies 0.11 eV below it.", "The crystal comes out as a metal with its U, which suits insulators: a U favours moments, and an order of charges or orbitals that would open a gap can be missed."]}}